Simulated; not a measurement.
{"formula": "LaAu4", "space_group": "I4/mmm", "property": "plasma frequency and Fermi velocity", "method": {"name": "r²SCAN", "program": "The DFT code and BoltzTraP2 26.3.1", "known_error": "In our tests on 28 metals, its plasma frequencies missed the measured ones by 13% in the median and were mostly too high, most of all in the magnets Fe and FeSn, at 1.7 and 2.6 times the measured."}, "notes": ["BoltzTraP2 interpolated the bands from 708 irreducible k-points. The sums over the Fermi surface are at 300 K, without spin–orbit coupling. The plasma frequency is Drude's, unscreened. All electrons are taken to have one mean free path λ, which isn't calculated. Correlations that make electrons heavier are left out."], "values": {"plasma_frequency_eV": 5.32, "rms_fermi_velocity_1e5_m_per_s": 9.08, "resistivity_times_mean_free_path_1e-16_ohm_m2": 16.0, "lowest_plasma_frequency_eV": 4.66, "highest_plasma_frequency_eV": 5.62, "resistivity_times_mean_free_path_along_best_axis_1e-16_ohm_m2": 14.5, "resistivity_times_mean_free_path_along_worst_axis_1e-16_ohm_m2": 20.4}, "structure": {"cell": {"a": 6.648, "c": 4.921}, "sites": [["La", "2a", 0, 0, 0], ["Au", "8j", 0.2014, 0.5, 0]], "relaxed_in": "r²SCAN", "starting_structure": "a calculated one from the Open Quantum Materials Database"}, "ground_state": {"method": "r²SCAN", "program": "dft", "energy_above_hull_meV_per_atom": 31, "magnetic_order": "none"}, "notes_on_the_results": {"notes": ["The plasma frequency is 5.62 eV in the ab plane and 4.66 along c, with a root mean square of 5.32. On their own k-mesh, these sums have 0.29 states per eV and atom at the Fermi level.", "The resistivity times λ is 14.5 × 10⁻¹⁶ Ω m² in the ab plane and 20.4 along c, with a harmonic mean of 16.0.", "The remaining notes are on the crystal's structure and ground state.", "The crystal's relaxation began in space group I4/m with 5 atoms in the primitive cell, and ended within 0.03 Å of the higher symmetry of space group I4/mmm."]}, "run_times": {"this_property": ["r²SCAN single point with band energies, 4 runs (5 atoms, 500 k-points): from 11 s (bands at 105 k-points) to 27 s (bands at 320 k-points) on 4 vCPUs (AMD EPYC), summing to 74 s.", "r²SCAN single point with band energies (5 atoms, 500 k-points, bands at 708 k-points): 11 s on 16 vCPUs (AMD EPYC).", "BoltzTraP2, band interpolation and Boltzmann transport, 3 runs (5 atoms, 5 bands): from 9 s (105 irreducible k-points) to 11 s (708 irreducible k-points) on 4 vCPUs (AMD EPYC), summing to 29 s.", "Together these used 9.8 vCPU-minutes."]}}